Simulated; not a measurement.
{"formula": "Y3Pt2Ga9", "space_group": "Immm", "property": "surface energy and work function", "of": {"face": "(1 2 3)", "termination": "2 Ga, with Ga at 0.20 Å beneath it as cut"}, "method": {"name": "r²SCAN on a slab", "program": "dft", "known_error": "In our r²SCAN tests, work functions were 0.2 eV too low on average and up to 0.7 (37 faces of 16 crystals), and five elements' mean surface energies within 21% of measurement; compounds' are untested."}, "notes": ["The surface stress is rough: in our test on one face of a metal, it went from 0.8 to 1.9 N/m with the mesh and the thickness.", "The cut breaks 15.8 Y–Ga (3.01 to 3.21 Å), 7.9 Ga–Ga (2.64 to 2.71 Å), 7.9 Pt–Ga (2.53 to 3.10 Å) and 3.9 Y–Pt (3.15 to 3.42 Å) bonds per nm², for the two new faces together.", "The slab is bare and stoichiometric. A learned potential (PET-OMat) chose its cut and starting positions, from which r²SCAN relaxed it. A reconstruction may have been missed, and no other thickness was tried.", "The values leave out spin–orbit coupling."], "structure": {"cell": {"a": 4.184, "b": 9.99, "c": 12.248}, "sites": [["Y", "2a", 0, 0, 0], ["Y", "4i", 0, 0, 0.3233], ["Pt", "4h", 0, 0.2287, 0.5], ["Ga", "2d", 0.5, 0, 0.5], ["Ga", "8l", 0, 0.2794, 0.1292], ["Ga", "8l", 0, 0.3748, 0.3312]], "relaxed_in": "r²SCAN", "starting_structure": "a calculated one from the Materials Project", "slab": {"atoms": 70, "thickness_A": 12.6, "surface_cell": {"a": 8.17, "b": 13.03, "gamma": 107.7}}}, "values": {"surface_energy_J_per_m2": 1.17, "work_function_eV": 4.15, "tensile_surface_stress_averaged_over_directions_N_per_m": 1.5, "outer_atoms_move_out_from_slab_middle_A": {"Ga": 0.01}}, "ground_state": {"method": "r²SCAN", "program": "dft", "energy_above_hull_meV_per_atom": 11, "magnetic_order": "none"}, "run_times": {"this_property": ["The learned potential PET-OMat, first guess at the structure, which DFT may not use (14 atoms): 9 s on 4 vCPUs (Intel Xeon).", "The learned potential PET-OMat, screening and relaxations of candidate slabs, 3 runs (at most 112 atoms): from 38 s (1 face) to 12 min (14 faces) on 16 vCPUs (AMD EPYC), summing to 15 min.", "r²SCAN relaxation in a fixed cell, 3 runs (cell with vacuum): from 35 s (70 atoms, 12 k-points, 6 steps) to 2.6 min (70 atoms, 15 k-points, 7 steps) on 16 vCPUs, summing to 4.5 min.", "r²SCAN relaxation in a fixed cell (28 atoms, 45 k-points, cell with vacuum, 5 steps): 4.0 min on 4 vCPUs (Intel Xeon 6975P-C).", "r²SCAN single point, 4 runs: from 37 s (70 atoms, 30 k-points, cell with vacuum) to 2.3 min (14 atoms, 930 k-points) on 16 vCPUs, summing to 6.2 min.", "r²SCAN single point, 3 runs: from 3.7 min (14 atoms, 819 k-points) to 7.0 min (28 atoms, 91 k-points, cell with vacuum) on 4 vCPUs (Intel Xeon), summing to 15 min.", "r²SCAN single point (56 atoms, 49 k-points, cell with vacuum): 6 s on one H100 GPU.", "Together these used 8.0 vCPU-hours and 6 s of an H100.", "These runs were for 4 cuts of its faces together."]}}